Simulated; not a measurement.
{"formula": "Sb2Se3", "space_group": "Pnma", "property": "the gap in a hybrid made for molecules, with unscreened exchange at long range", "method": {"name": "a long-range corrected hybrid, starting from the crystal as relaxed in r²SCAN+rVV10", "program": "dft", "settings": {"hybrid": "CAM-B3LYP"}, "run_in": "CAM-B3LYP", "as_run": ["The DFT code calculated the crystal as relaxed in r²SCAN+rVV10, with no atom moved, in CAM-B3LYP, which has 19% exact exchange at short range and 65% at long range, with parameters fitted to molecules."], "in_general": "CAM-B3LYP (Yanai et al., 2004) and LC-ωPBE (Vydrov and Scuseria, 2006) lack a crystal's screening. Spin–orbit coupling and zero-point motion are left out. Allowing for those, in our tests CAM-B3LYP's gaps were 1 to 3 eV too wide in semiconductors and main-group oxides, and LC-ωPBE's 4 to 5, reaching 5 and 7 with partly filled d shells. CAM-B3LYP was within about 1 eV in alkali halides and alkaline-earth fluorides. The DFT code gives the levels and the moments. Our own scripts find the band edges, taking levels between the k-mesh's points from a like hybrid of shorter range."}, "notes": ["The DFT code calculated the crystal as relaxed in r²SCAN+rVV10, with no atom moved, in CAM-B3LYP, which has 19% exact exchange at short range and 65% at long range, with parameters fitted to molecules."], "values": {"band_gap_by_CAM-B3LYP_in_eV": 3.62}, "structure": {"cell": {"a": 12.01, "b": 3.989, "c": 11.599}, "sites": [["Sb", "4c", 0.0302, 0.25, 0.1708], ["Sb", "4c", 0.3551, 0.25, 0.9615], ["Se", "4c", 0.053, 0.25, 0.6287], ["Se", "4c", 0.2105, 0.25, 0.306], ["Se", "4c", 0.372, 0.25, 0.5541]], "relaxed_in": "r²SCAN+rVV10", "starting_structure": "a measured one from the Crystallography Open Database"}, "notes_on_the_results": {"notes": ["Band gap (CAM-B3LYP): 3.62 eV, indirect, from a point near k = (0, 0, 0.18) to a point near k = (0, 0, 0.22). At their nearest, the two edges' k-points lie 0.02 Å⁻¹ apart. The least direct gap is 3.64 eV, at a point near k = (0, 0, 0.22). r²SCAN+rVV10's own gap is 1.11 eV, and its least direct gap is 1.14 eV. Here k is in the reciprocal axes of the conventional cell."]}, "run_times": {"this_calculation": ["CAM-B3LYP single point (20 atoms, 32 k-points): 5.7 min on 32 vCPUs (Intel Xeon).", "The DFT code, double-range-separated hybrid single point with band energies (20 atoms, 32 k-points, bands at 4 k-points): 11 min on 32 vCPUs (Intel Xeon).", "Together these used 8.7 vCPU-hours."]}}